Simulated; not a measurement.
{"formula": "AgRhO2", "space_group": "P6_3/mmc", "property": "band gap under pressure", "method": {"name": "r²SCAN, from cells of slightly less and more volume with the shape and atoms relaxed, at 0 K", "program": "dft", "known_error": "In our tests of r²SCAN on nine mostly stiff crystals without moments, the gap's dE/d ln V was on average 1.0 eV from the measured one and its dE/dP 7 meV per GPa, though a soft crystal's error per GPa can be many times that."}, "notes": ["The remaining notes are on the crystal's structure and ground state.", "r²SCAN puts Cu's and Ag's filled d levels too high, so such a compound's gap is typically 0.8 to 1.5 eV too narrow, and can close."], "caution": "Some of these results are doubtful; see the notes after them.", "values": {"gap_slope_with_pressure_meV_per_GPa": null, "gap_slope_with_log_volume_eV": null, "least_direct_gap_slope_with_log_volume_eV": -0.77, "hydrostatic_bulk_modulus_GPa": 160}, "structure": {"cell": {"a": 3.075, "c": 12.457}, "sites": [["Ag", "2c", "1/3", "2/3", 0.25], ["Rh", "2a", 0, 0, 0], ["O", "4f", "1/3", "2/3", 0.0811]], "relaxed_in": "r²SCAN", "starting_structure": "a calculated one from the Alexandria database"}, "ground_state": {"method": "r²SCAN", "program": "dft", "energy_above_hull_meV_per_atom": 0, "band_gap_eV": 0.89, "magnetic_order": "none"}, "notes_on_the_results": {"notes": ["With 2% less and more volume (steps of 0.02 in ln V), and the shape and atoms relaxed, the pressure changes by +3.34 and −3.07 GPa, which is a bulk modulus of 160 GPa. Each 1% of volume changes a by 0.42% and c by 0.17%.", "The r²SCAN gap changes by +7 meV when squeezed and by −37 meV when stretched. Those make no single slope, as the top of the valence bands moves to another k-point when stretched. The squeezed side alone gives a dE/d ln V of −0.33 eV and the stretched side −1.87, and neither counts as a result.", "The least direct gap changes by +16 meV when squeezed and by −15 meV when stretched, so its dE/d ln V is −0.77 eV and its dE/dP is 4.8 meV per GPa.", "A slope of under 1 eV in the volume is within the method's error, so even its sign is unsure."]}, "run_times": {"this_property": ["r²SCAN relaxation in a fixed cell, 5 runs (8 atoms, 432 k-points): from 7 s (1 step) to 14 s (3 steps) on 4 vCPUs (AMD EPYC), summing to 46 s.", "r²SCAN single point with band energies, 3 runs (8 atoms, 300 k-points, bands at 51 k-points): 8 to 9 s each on 4 vCPUs (AMD EPYC), summing to 26 s.", "Together these used 4.8 vCPU-minutes."]}}